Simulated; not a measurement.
{"material": "amorphous SiO₂/largely crystalline HfO₂ with an oxide layer of 75% Pa and 25% In", "family": "dipole layers between amorphous silica and largely crystalline hafnia", "design": {"dopant": "In", "codopant": "Pa", "share": 75}, "added_cations_1e14_per_cm2": {"In": 1.81, "Pa": 5.44}, "method": "Learned potentials made this structure. NEP89 quenched the two films, and PET-MAD relaxed them, and then, with every mass set to 25 u, melted the middle of the stack at 5000 K, held it at 3200 K for 4.5 ps, cooled it to 1400 K in 9 ps and then to 100 K, and relaxed it. r²SCAN at 500 eV (PAW, Γ point, dipole correction) then relaxed it for up to 12 steps, towards 0.12 eV/Å. Atoms tagged 0 stayed where the potentials put them, and those tagged 2 moved as one body. The undoped stacks' and crystalline oxides' values were calculated beforehand in the DFT code, with the same PAW files. A threshold shift is the vacuum step of a blank, which is the same stack with a layer of HfO₂, less this stack's.", "check_against_measurements": "This method missed its check: for six elements, differences between mean shifts were 0.32 V off, where 0.25 was allowed and predicting no change gives 0.44. That supports a large change's direction, and not its size. The other quantities are unchecked. No measured shift was compared for In. No measured shift was compared for Pa.", "limits": "There is no silicon channel, gate metal or fixed charge, and the layer was put at the interface by hand. The potentials have no explicit long-range electrostatics. PET-MAD's energies favour large dipoles more than r²SCAN's do, so it probably exaggerates differences between layers. The slab's free faces can set its gap. The melt's height is fixed by an assumed volume for each oxide, which the added thickness mostly repeats.", "note": "This is one small glass. Its step scatters from glass to glass by 0.6 to 1.2 V, depending on the layer, so only the mean of many is a prediction. A state's shares are as the DFT code divides it among the atoms, and another division would give other shares.", "zero_of_the_shifts": "The blank only adds HfO₂ to HfO₂, which should shift nothing, yet its vacuum step lies 0.26 ± 0.05 V from that of the stack with no layer, for an unknown cause. So the zero of these shifts is unsure by about that much, and those from the blank were mostly more negative than the measured ones. This layer's mean shift is negative from the blank and positive from the stack with no layer, so the calculation doesn't show which way it moves a threshold.", "threshold_shift_of_all_cells_V": {"mean": -0.176, "standard_error": 0.06, "cells": 127, "mean_from_the_stack_with_no_layer": 0.085}, "r2SCAN": {"vacuum_step_hafnia_less_silica_eV": -1.743, "slab_gap_eV": 3.028, "highest_filled_state_shares": {"O": 0.92, "Si": 0.01, "Hf": 0.02, "In": 0.0, "Pa": 0.06}, "lowest_empty_state_shares": {"O": 0.12, "Si": 0.0, "Hf": 0.01, "In": 0.0, "Pa": 0.87}, "threshold_shift_V": 0.315, "largest_force_left_eV_per_angstrom": 0.331, "dopants": {"In": {"effective_coordination_number": 4.34, "oxygen_bond_angstrom": 2.088, "share_of_its_oxygens_on_Si": 0.44, "share_of_its_oxygens_on_Hf": 0.44}, "Pa": {"effective_coordination_number": 5.44, "oxygen_bond_angstrom": 2.158, "share_of_its_oxygens_on_Si": 0.24, "share_of_its_oxygens_on_Hf": 0.59}}, "Si_O_Si_bridges": 44, "oxygens_on_one_Si": 9, "O_O_bonds": 0}, "structure_from_the_learned_potentials": {"cell_angstrom": [10.5, 10.5, 30.0], "elements": "O Si Si Si O O O Si O O O Si Si O Si O Si Si Si O Si O O Si O O O Si Si O O O O O Si O O Si O O Si O O O O Si O O Si O O O O Si O Si O O O Si Si O O Si O O O O O O O O O O O O O O O Hf O O O Hf O O O Hf O O Hf O Hf O O O O Hf O O O Hf O O Hf O O Hf Hf Hf O O O Hf O Hf O O O O O Hf Hf Hf Hf O O O Hf Hf O O Hf O O O Hf Hf Hf O Hf O O O O O O In O Pa O O O In Pa O O Pa O O O O Pa O Pa O Pa O O O", "tags": "00111100000110111001000110100110001110100111110011010100111110001101111012212111111212121221211121122221122121122121221212122111122212221121222111111111111111111111111111", "positions_angstrom": [[3.377, 3.662, 6.163], [4.443, 4.417, 7.146], [7.237, 6.693, 9.304], [7.217, 9.613, 13.343], [4.984, 1.451, 16.554], [1.867, 7.627, 12.328], [4.053, 10.207, 8.611], [3.452, 9.07, 7.608], [10.32, 10.194, 5.976], [0.429, 7.787, 7.259], [9.6, 4.135, 7.474], [4.555, 8.931, 14.589], [4.009, 0.63, 9.888], [0.727, 4.237, 5.519], [5.646, 5.658, 11.809], [2.141, 1.059, 12.29], [0.486, 7.34, 11.547], [1.226, 7.245, 8.608], [0.24, 4.218, 8.593], [2.704, 5.377, 13.421], [5.361, 7.169, 7.091], [0.87, 9.965, 8.431], [9.397, 2.346, 5.485], [8.721, 8.968, 10.778], [0.281, 1.558, 10.332], [4.699, 8.564, 6.704], [0.087, 5.79, 11.806], [9.644, 3.925, 5.887], [10.428, 0.563, 9.106], [0.854, 3.18, 12.155], [9.226, 10.193, 9.841], [4.219, 6.012, 7.024], [7.773, 5.666, 8.118], [6.551, 6.678, 6.099], [1.709, 2.011, 10.995], [5.144, 4.251, 11.184], [10.034, 3.988, 10.029], [0.819, 9.331, 6.931], [6.16, 5.502, 13.335], [2.749, 7.837, 8.446], [1.814, 3.294, 6.365], [8.339, 7.807, 9.684], [10.268, 6.501, 15.194], [3.578, 6.87, 18.882], [8.959, 3.861, 12.609], [3.15, 6.86, 12.927], [6.019, 4.172, 6.754], [0.948, 5.666, 8.704], [3.68, 0.613, 12.627], [4.988, 1.928, 9.911], [9.992, 1.498, 7.853], [9.785, 8.36, 11.883], [1.41, 1.772, 5.955], [4.281, 3.379, 10.151], [2.364, 9.515, 6.48], [7.235, 5.285, 6.609], [3.801, 10.184, 13.916], [2.514, 1.166, 9.802], [0.736, 7.765, 10.023], [8.987, 3.077, 14.051], [10.205, 4.229, 11.629], [4.112, 3.984, 8.671], [5.928, 7.349, 8.619], [10.37, 1.303, 6.271], [6.802, 6.096, 10.75], [2.093, 1.637, 14.737], [1.483, 3.366, 7.963], [7.476, 9.353, 11.744], [4.286, 10.379, 11.313], [8.76, 5.221, 17.084], [2.819, 3.302, 10.888], [8.346, 4.826, 5.492], [4.476, 9.136, 16.211], [3.409, 5.407, 22.697], [10.408, 0.156, 22.694], [8.583, 9.292, 20.471], [6.908, 7.934, 22.507], [5.132, 1.582, 20.815], [1.713, 4.111, 20.657], [3.436, 8.249, 20.392], [1.684, 9.33, 20.588], [7.468, 7.155, 15.771], [0.176, 4.365, 18.596], [10.409, 3.933, 24.083], [10.332, 6.852, 18.959], [8.657, 2.639, 24.454], [3.347, 4.312, 18.759], [1.658, 1.27, 22.977], [10.472, 9.542, 18.763], [5.158, 7.892, 24.462], [3.409, 3.932, 24.08], [6.897, 6.758, 18.845], [5.16, 1.269, 22.977], [1.669, 6.29, 17.169], [0.493, 9.16, 15.534], [4.852, 6.449, 16.146], [3.407, 2.68, 22.493], [0.152, 5.014, 16.429], [6.926, 9.434, 18.387], [1.662, 5.079, 24.514], [3.408, 0.154, 22.691], [8.658, 6.525, 22.994], [1.658, 2.639, 24.447], [2.125, 3.864, 16.115], [1.619, 0.295, 19.079], [8.659, 10.336, 24.511], [10.409, 5.409, 22.701], [6.882, 8.116, 20.32], [10.408, 9.189, 24.089], [1.7, 5.639, 19.179], [6.815, 1.551, 18.745], [5.159, 2.638, 24.449], [10.401, 2.684, 22.496], [5.272, 5.422, 19.169], [5.159, 5.078, 24.512], [10.376, 8.208, 20.4], [10.4, 7.936, 22.508], [8.656, 7.893, 24.469], [1.692, 6.832, 20.824], [6.907, 2.682, 22.494], [5.181, 6.821, 20.86], [8.658, 1.272, 22.979], [6.877, 2.813, 20.428], [5.161, 6.521, 22.99], [6.91, 3.931, 24.082], [8.876, 4.058, 20.592], [9.418, 1.508, 14.0], [1.731, 1.531, 20.78], [8.676, 5.481, 19.12], [3.409, 9.187, 24.086], [6.911, 5.407, 22.699], [1.66, 10.334, 24.508], [0.023, 3.008, 20.378], [5.158, 10.334, 24.509], [1.656, 7.893, 24.461], [8.66, 5.08, 24.515], [3.806, 3.186, 17.023], [3.444, 2.904, 20.422], [6.909, 9.187, 24.088], [10.424, 1.652, 18.881], [1.659, 6.522, 22.991], [6.91, 0.154, 22.694], [3.406, 7.932, 22.505], [8.575, 1.517, 20.804], [7.531, 3.339, 14.785], [6.798, 0.625, 13.57], [8.608, 6.798, 20.855], [3.234, 7.57, 16.846], [5.42, 4.307, 17.336], [9.227, 8.152, 15.899], [5.092, 4.092, 20.664], [8.956, 0.134, 16.703], [3.204, 9.467, 18.552], [5.826, 1.982, 14.615], [8.666, 0.311, 18.824], [6.998, 4.306, 19.133], [10.239, 3.594, 15.012], [2.524, 3.38, 13.894], [1.52, 0.675, 17.071], [5.979, 8.668, 13.896], [3.561, 7.666, 14.281], [4.534, 3.647, 15.057], [0.226, 0.815, 15.552], [5.163, 9.342, 20.243], [5.112, 0.125, 18.293], [3.424, 1.72, 18.675], [6.326, 5.322, 15.498], [8.517, 9.193, 14.218], [4.368, 6.7, 11.87], [4.332, 2.047, 13.055]]}, "structure_after_r2SCAN": {"cell_angstrom": [10.5, 10.5, 30.0], "elements": "O Si Si Si O O O Si O O O Si Si O Si O Si Si Si O Si O O Si O O O Si Si O O O O O Si O O Si O O Si O O O O Si O O Si O O O O Si O Si O O O Si Si O O Si O O O O O O O O O O O O O O O Hf O O O Hf O O O Hf O O Hf O Hf O O O O Hf O O O Hf O O Hf O O Hf Hf Hf O O O Hf O Hf O O O O O Hf Hf Hf Hf O O O Hf Hf O O Hf O O O Hf Hf Hf O Hf O O O O O O In O Pa O O O In Pa O O Pa O O O O Pa O Pa O Pa O O O", "tags": "00111100000110111001000110100110001110100111110011010100111110001101111012212111111212121221211121122221122121122121221212122111122212221121222111111111111111111111111111", "positions_angstrom": [[3.377, 3.662, 6.163], [4.443, 4.417, 7.146], [7.264, 6.72, 9.274], [7.268, 9.613, 13.306], [5.231, 1.568, 16.718], [1.89, 7.628, 12.317], [4.053, 10.207, 8.611], [3.452, 9.07, 7.608], [10.32, 10.194, 5.976], [0.429, 7.787, 7.259], [9.6, 4.135, 7.474], [4.579, 8.899, 14.495], [4.038, 0.632, 9.874], [0.727, 4.237, 5.519], [5.64, 5.681, 11.678], [2.198, 1.118, 12.31], [0.506, 7.342, 11.534], [1.226, 7.245, 8.608], [0.24, 4.218, 8.593], [2.821, 5.326, 13.267], [5.361, 7.169, 7.091], [0.87, 9.965, 8.431], [9.397, 2.346, 5.485], [8.75, 8.963, 10.753], [0.32, 1.552, 10.335], [4.699, 8.564, 6.704], [0.098, 5.801, 11.799], [9.644, 3.925, 5.887], [10.428, 0.563, 9.106], [0.932, 3.214, 12.141], [9.239, 10.208, 9.852], [4.219, 6.012, 7.024], [7.773, 5.666, 8.118], [6.551, 6.678, 6.099], [1.742, 2.031, 10.989], [5.225, 4.249, 11.082], [10.048, 3.982, 10.047], [0.819, 9.331, 6.931], [6.038, 5.451, 13.22], [2.749, 7.837, 8.446], [1.814, 3.294, 6.365], [8.379, 7.822, 9.642], [10.802, 6.355, 14.946], [3.906, 7.08, 18.874], [9.07, 3.854, 12.712], [3.2, 6.844, 12.818], [6.019, 4.172, 6.754], [0.948, 5.666, 8.704], [3.722, 0.603, 12.603], [5.035, 1.911, 9.883], [9.992, 1.498, 7.853], [9.803, 8.357, 11.883], [1.41, 1.772, 5.955], [4.326, 3.355, 10.12], [2.364, 9.515, 6.48], [7.235, 5.285, 6.609], [3.737, 10.098, 13.832], [2.551, 1.189, 9.808], [0.736, 7.781, 10.016], [9.124, 3.038, 14.143], [10.246, 4.231, 11.646], [4.112, 3.984, 8.671], [5.928, 7.349, 8.619], [10.37, 1.303, 6.271], [6.862, 6.138, 10.732], [2.234, 1.738, 14.774], [1.483, 3.366, 7.963], [7.509, 9.35, 11.717], [4.312, 10.371, 11.291], [9.403, 6.096, 17.132], [2.902, 3.291, 10.93], [8.346, 4.826, 5.492], [4.535, 9.185, 16.081], [3.793, 5.632, 22.726], [10.792, 0.381, 22.722], [8.969, 9.517, 20.544], [7.292, 8.159, 22.535], [5.458, 1.763, 20.723], [2.018, 4.328, 20.692], [3.817, 8.432, 20.44], [2.073, 9.555, 20.651], [7.916, 6.614, 14.958], [0.442, 4.534, 18.606], [10.793, 4.158, 24.111], [10.81, 7.02, 19.189], [9.041, 2.864, 24.482], [3.648, 4.515, 18.765], [2.042, 1.495, 23.005], [10.851, 9.735, 18.868], [5.542, 8.117, 24.491], [3.793, 4.157, 24.108], [7.252, 7.016, 18.856], [5.544, 1.494, 23.005], [1.95, 6.4, 17.204], [0.628, 9.072, 15.363], [5.23, 6.564, 16.193], [3.791, 2.906, 22.522], [0.559, 5.056, 16.424], [7.214, 9.728, 18.624], [2.046, 5.305, 24.542], [3.792, 0.379, 22.719], [9.043, 6.75, 23.022], [2.042, 2.864, 24.476], [2.373, 3.993, 16.062], [1.983, 0.487, 19.1], [9.043, 10.561, 24.539], [10.793, 5.634, 22.73], [7.23, 8.348, 20.375], [10.792, 9.414, 24.118], [2.031, 5.839, 19.242], [7.27, 1.823, 18.822], [5.543, 2.863, 24.477], [10.785, 2.91, 22.524], [5.659, 5.628, 19.06], [5.543, 5.304, 24.541], [10.791, 8.465, 20.493], [10.784, 8.161, 22.536], [9.04, 8.118, 24.497], [2.168, 7.039, 20.897], [7.291, 2.908, 22.523], [5.55, 7.0, 20.857], [9.042, 1.497, 23.008], [7.346, 3.149, 20.409], [5.545, 6.746, 23.019], [7.294, 4.156, 24.11], [9.194, 4.307, 20.624], [9.604, 1.491, 14.046], [2.079, 1.763, 20.82], [9.06, 5.816, 19.163], [3.793, 9.413, 24.114], [7.295, 5.633, 22.727], [2.044, 10.56, 24.536], [0.335, 3.187, 20.393], [5.542, 10.559, 24.537], [2.04, 8.118, 24.489], [9.044, 5.306, 24.543], [4.024, 3.297, 17.049], [3.751, 3.174, 20.444], [7.293, 9.412, 24.117], [10.8, 1.835, 18.892], [2.043, 6.747, 23.019], [7.294, 0.379, 22.722], [3.79, 8.157, 22.534], [9.017, 1.78, 20.826], [7.623, 3.254, 14.815], [6.877, 0.637, 13.524], [8.936, 7.022, 20.883], [3.531, 7.593, 16.816], [5.67, 4.367, 17.316], [9.474, 7.812, 15.536], [5.513, 4.283, 20.553], [9.293, 0.182, 16.791], [3.694, 9.793, 18.738], [5.919, 1.854, 14.726], [9.059, 0.472, 18.883], [7.443, 4.56, 18.985], [10.265, 3.59, 15.202], [2.699, 3.366, 13.803], [1.768, 0.632, 17.063], [6.004, 8.687, 13.794], [3.682, 7.557, 14.198], [4.697, 3.629, 15.043], [0.463, 0.682, 15.522], [5.534, 9.564, 20.493], [5.481, 0.506, 18.716], [3.651, 1.969, 18.73], [6.397, 5.221, 15.29], [8.529, 9.181, 14.241], [4.37, 6.735, 11.694], [4.438, 1.986, 13.096]]}, "run_times": ["melt and quench of 2 cells with the learned potential PET-MAD, 64 runs (170 atoms): 4,447 to 6,312 s each on 4 vCPUs (AMD EPYC).", "r²SCAN relaxation, 128 runs (170 atoms): 335 to 3,341 s each on 16 vCPUs (AMD EPYC, Intel Xeon).", "HSE06 single point, 4 runs (170 atoms): 583 to 734 s each on 16 vCPUs (AMD EPYC)."]}